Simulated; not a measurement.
{"formula": "BaSr2SnO5", "space_group": "Immm", "property": "effective masses", "method": {"name": "r²SCAN without spin–orbit coupling or phonons, as the bare bands' conductivity masses, averaged over each edge's carriers at 300 K", "program": "The DFT code and BoltzTraP2 26.3.1", "known_error": "In our tests against HSE06 with spin–orbit coupling, r²SCAN's mean masses were 8% off for the electrons of 12 semiconductors and 13% off for the holes of nine, which were mostly too light."}, "notes": ["A carrier's mass is the harmonic mean over directions.", "The distance to the next band is the least at one k-point, among the states within 0.1 eV of the edge.", "Coordinates of k are in the reciprocal axes of the conventional cell.", "The remaining notes are on the crystal's structure and ground state.", "The gap in r²SCAN is typically 20 to 30% too narrow, by our tests."], "structure": {"cell": {"a": 4.035, "b": 6.058, "c": 11.865}, "sites": [["Ba", "2a", 0, 0, 0], ["Sr", "4j", 0.5, 0, 0.2845], ["Sn", "2c", 0.5, 0.5, 0], ["O", "2d", 0.5, 0, 0.5], ["O", "8l", 0, 0.237, 0.3716]], "relaxed_in": "r²SCAN", "starting_structure": "a calculated one from the Alexandria database"}, "values": {"electron_mass_mₑ": 0.4, "electron_masses_by_direction_mₑ": {"along a": 0.37, "along c": 0.38, "along b": 0.46}, "electron_density_of_states_mass_mₑ": 0.39, "effective_density_of_conduction_states_at_300_K_per_cm3": 6.1e+18, "conduction_bottom_at": "Γ", "distance_to_the_next_conduction_band_eV": 1.54, "hole_mass_mₑ": 2.1, "hole_masses_by_direction_mₑ": {"along b": 0.79, "along c": 8.9, "along a": 14}, "hole_density_of_states_mass_mₑ": 5.4, "effective_density_of_valence_states_at_300_K_per_cm3": 3.1e+20, "valence_top_at": "near k = (0.22, 0, 1)", "distance_to_the_next_valence_band_eV": 0.13}, "ground_state": {"method": "r²SCAN", "program": "dft", "energy_above_hull_meV_per_atom": 14, "magnetic_order": "none"}, "run_times": {"this_property": ["r²SCAN single point with band energies, 3 runs (9 atoms, 64 k-points): from 6 s (bands at 1 k-point) to 26 s (bands at 27 k-points) on 4 vCPUs (AMD EPYC), summing to 44 s.", "r²SCAN single point with band energies, 4 runs (9 atoms, 64 k-points): from 6 s (bands at 320 k-points) to 14 s (bands at 252 k-points) on 16 vCPUs (AMD EPYC), summing to 43 s.", "BoltzTraP2, band interpolation and Boltzmann transport (9 atoms, 3 bands, 541 irreducible k-points): 36 s on 4 vCPUs (AMD EPYC).", "Together these used 17 vCPU-minutes."]}}